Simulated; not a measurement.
{"formula": "YOs2", "space_group": "P6_3/mmc", "property": "relaxed structure and ground state", "method": {"name": "r²SCAN+D4", "program": "dft", "in_general": "The crystal is relaxed with density functional theory in a plane-wave PAW code, using r²SCAN+D4, with spin. That is r²SCAN, a meta-GGA functional, with the D4 correction for dispersion forces. DFT starts from a learned potential's guess (PET-MAD or PET-OMat) where that lies near the starting structure, and from the starting structure too where the guess goes far. A few collinear magnetic orders are tried wherever a moment survives, and the relaxation keeps the starting symmetry unless such an order lowers it. All this is at 0 K, for perfectly ordered crystals, without zero-point energy, spin–orbit coupling or a Hubbard U. D4 adds an attraction between pairs of atoms, whose strength goes by their elements, their numbers of neighbours and their estimated charges, and a term for triples. For many elements the pairs' strength can change abruptly with the number of neighbours, which put steps of up to 40 meV per atom in the energies of their measured crystals as we scaled the cells. Such steps turned up with Be, Na, Mg, K, Ca, Cr, Mn, Fe, Co, Ni, Rb, Sr, Tc, Ru, Pd, In, Sn, Cs, Ba, Eu, Re, Os, Tl and Pb, though seldom with some of them. Smaller ones, of up to about 7 meV per atom, also turned up with some of the other elements, most often Mo and W."}, "notes": ["The dispersion term of r²SCAN+D4 can change abruptly with an atom's number of neighbours. As we scaled measured crystals' cells, this put steps of up to 13 meV per atom in the energies of some with Os. We didn't check this crystal or its elements' references for such a step. One could make its cell and energy wrong."], "values": {"volume_Å3_per_atom": 17.77, "density_g_per_cm3": 14.62, "formation_energy_eV_per_atom": -0.324, "band_gap_eV": 0.0, "magnetic_order": "none"}, "structure": {"cell": {"a": 5.261, "c": 8.894}, "sites": [["Y", "4f", "1/3", "2/3", 0.0656], ["Os", "2a", 0, 0, 0], ["Os", "6h", 0.8289, 0.6578, 0.25]], "relaxed_in": "r²SCAN+D4", "starting_structure": "a calculated one from the Materials Project", "before_relaxation": {"space_group": "P6_3/mmc", "cell": {"a": 5.278, "c": 8.931}, "sites": [["Y", "4f", "1/3", "2/3", 0.0657], ["Os", "2a", 0, 0, 0], ["Os", "6h", 0.8288, 0.6576, 0.25]]}}, "notes_on_the_results": {"notes": ["Relaxed YOs₂: space group P6_3/mmc, 12 atoms in the primitive cell, 17.77 Å³ per atom, 14.62 g/cm³", "Neighbours: Y has 12 Os (3 at 3.09, 6 at 3.10 and 3 at 3.17 Å) and 4 Y (3 at 3.25 and 1 at 3.28 Å). Os1 has 6 Os at 2.72 Å and 6 Y at 3.09 Å [icosahedron]. Os2 has 6 Os (2 at 2.56, 2 at 2.70 and 2 at 2.72 Å) and 6 Y (4 at 3.10 and 2 at 3.17 Å) [icosahedron].", "Formation energy: −0.324 eV per atom, from hcp Y (space group P6_3/mmc, ferromagnetic in r²SCAN+D4, unlike the real metal; the moments lower it by about 40 meV per atom) and hcp Os (space group P6_3/mmc).", "Magnetism: no moments. No lower state came from starting with parallel or opposed spins. The first, coarse run had moments, which died in the relaxation.", "Band gap (r²SCAN+D4): none, so it is a metal. The density of states at the Fermi level, averaged over about 0.1 eV, is 1.00 per eV per atom."]}, "run_times": {"this_calculation": ["r²SCAN+D4 single point, 14 runs (12 atoms): from 6 s (196 k-points, light settings) to 64 s (196 k-points, spin-polarised, light settings) on 4 vCPUs, summing to 6.1 min.", "r²SCAN+D4 single point, 5 runs (spin-polarised, light settings): from 19 s (24 atoms, 96 k-points) to 28 s (12 atoms, 196 k-points) on 16 vCPUs, summing to 2.0 min.", "r²SCAN+D4 relaxation, 2 runs (12 atoms, 245 k-points, spin-polarised, 6 steps): 11 to 16 s each on 16 vCPUs (AMD EPYC).", "r²SCAN+D4 single point with band energies (12 atoms, 320 k-points, bands at 125 k-points): 14 s on 16 vCPUs (AMD EPYC).", "Together these used 68 vCPU-minutes."]}}